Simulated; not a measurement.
{"formula": "Li4Ag3CaF12", "space_group": "Im-3", "property": "electric field gradients and quadrupole couplings", "method": {"name": "r²SCAN", "program": "dft", "known_error": "In our tests on 74 crystals, none a known magnet or with a U, 83 quadrupole couplings lay typically 10% from the measured ones, but small ones can be far off, and in four salts with nearly degenerate d orbitals Fe's Mössbauer splittings were mostly 1.6 to 3 times too large."}, "notes": ["The gradients are for atoms at rest. Vzz is the tensor's principal value of largest size. A coupling is the size of eQVzz/h, for the isotope's tabulated quadrupole moment Q (Stone, IAEA, INDC(NDS)-0833, 2021).", "The gradients are those of the magnetic state, whose order, uneven filling of the orbitals or slight distortion can give a site a gradient or an asymmetry that the structure's symmetry forbids. Where it makes a site's atoms differ, the largest is given. An NQR line leaves out the hyperfine field of that order, which would split it.", "The remaining notes are on the crystal's structure and ground state.", "r²SCAN can choose the wrong magnetic order, or give one to a crystal that really has none."], "caution": "The crystal's structure or ground state is in some doubt; see the notes after the results.", "structure": {"cell": {"a": 7.538}, "sites": [["Li", "8c", 0.25, 0.25, 0.25], ["Ag", "6b", 0, 0.5, 0.5], ["Ca", "2a", 0, 0, 0], ["F", "24g", 0, 0.183, 0.29]], "relaxed_in": "r²SCAN", "starting_structure": "a calculated one from the Alexandria database"}, "values": {"sites": {"Li": {"Vzz_1e21_V_per_m2": -0.011, "asymmetry": 0.0, "Vzz_axis": "along ⟨111⟩", "isotope": "7Li", "quadrupole_coupling_size_MHz": 0.011, "highest_NQR_line_MHz": 0.005}, "Ag": {"Vzz_1e21_V_per_m2": -8.99, "asymmetry": 0.61}, "Ca": {"Vzz_1e21_V_per_m2": 0.0}, "F": {"Vzz_1e21_V_per_m2": 8.8, "asymmetry": 0.05}}}, "ground_state": {"method": "r²SCAN", "program": "dft", "energy_above_hull_meV_per_atom": 5, "magnetic_order": "ferromagnetic", "kind_of_order_is_decided_in_this_method": false}, "notes_on_the_results": {"notes": ["Among the atoms of Li, Vzz lies along 4 different directions.", "The remaining notes are on the crystal's structure and ground state.", "The magnetic order is undecided, since the lowest states are too close to rank with confidence.", "Without a U, the gap in r²SCAN of a compound with moments on an open d shell can be several times too narrow."]}, "run_times": {"this_property": ["r²SCAN single point with electric field gradients (20 atoms, 256 k-points, spin-polarised): 15 s on 16 vCPUs (Intel Xeon)."]}}